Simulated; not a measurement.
{"film": "amorphous InGaZnO₄ (cooled at 3 K/ps)", "defect": "one added H", "method": "Plane-wave PAW DFT in VASP 6.6.1, with the potentials In_d, Ga_d_GW, Zn, O and H, at 450 eV, in a periodic amorphous cell of about 72 metal atoms, made self-consistent at the one k-point (¼, ¼, ¼). Each run begins with a rough one in PBEsol, which in a charged cell gives a BRMIX warning, as it starts from neutral atoms. Every run is a single point at a structure that r²SCAN relaxed in our DFT code, in a cell that a learned potential had quenched. A defect's structure is a minimum from a search about one site. It needn't be the lowest there, nor its charge the stable one. The cell has one defect for about 100 O, and a uniform background cancels any charge. Its O are matched to the perfect film's by the least movement, which also names any vacant site, and a distance from the defect is from the nearest of that site and its H. r²SCAN and LAK are meta-GGAs, and HSE06 is a screened hybrid. A quadrupole coupling, as NMR sees it, is C_Q = eQV_zz/h, where V_zz is the largest principal value in size of the electric field gradient at the nucleus, with the atoms at rest and no spin. η is that tensor's asymmetry, from 0 to 1, and near 1 the sign of C_Q means little. Q is 2.85783 for ²H, −25.58 for ¹⁷O, 772 for ¹¹⁵In, 107 for ⁷¹Ga and 122 for ⁶⁷Zn, in mb (Pyykkö, Mol. Phys. 116, 1328, 2018), the last good to 8%. The cores are frozen, so their polarisation is left out. The atoms described are any H, any hydroxyl's O, the nearest metal to any H on metal and, where electrons are trapped, the nearby metal or pair of metals whose spheres gain most s electrons in r²SCAN. Beside an H, those must also match the metals that hold the electrons in our DFT code. If that leaves no O or no metal, the most changed one is added, which is that within 4 Å whose 1s level the defect moves most, up or down. In, Ga and Zn count as bonded to O within 2.65, 2.35 and 2.5 Å, and to H within 2.45, 2.2 and 2.25, and H to O within 1.3.", "film's_making": "The film is modelled by 8 cubic, periodic and stoichiometric cells of 168 atoms, with no surface and no hydrogen of their own. A learned potential cooled each from a melt, at 3 K/ps from 1,900 to 700 K, at no pressure. r²SCAN relaxed the cells to zero pressure, though a cube keeps a shear stress of about 1 GPa, and aged them: it put a vacancy (neutral, and +2) or a proton at each O, or a hydride beside each metal atom, relaxed, undid that and relaxed again, and kept any form that was over 0.04 eV lower with no O–O or metal–metal bond. A wider search can still find lower ones. A sputtered or ALD film isn't made so, and its structure may differ.", "known_errors": "Against PySCF's r²SCAN with all electrons in 11 small molecules, the gradients at In, Ga and Zn were on average 10 to 12% too small with the usual potentials, and 2 to 4% with semicore ones, which free the next s and p shells. With either they were about 4% too small at O, and 3% too large at H. In four cells of amorphous InGaZnO₄, semicore potentials raised In's by 10%, Ga's by 9% and Zn's by 4%. No value here is corrected for that. In five defects' cells with the usual potentials, a cutoff of 600 eV or four k-points moved an element's in r²SCAN by under 1% on average. No larger cell was tried, and no second code has repeated a film.", "lab_check": "Against seven measured couplings of Zn, Ga and O in crystalline oxides and hydroxides, r²SCAN's median miss was 20%, which misses our bar of 15%, LAK's 20% and HSE06's 18%. r²SCAN's were 20 to 26% too small at three Ga, 43% at the one Zn, and up to 17% too large at three O. With semicore potentials, which we tried afterwards, its median miss was 18%. We found none at In or H, or in a film.", "series": "Quadrupole couplings: added H atoms in amorphous InGaZnO₄ (cooled at 3 K/ps)", "cell": {"name": "cell 1, site 100", "atoms_with_no_defect": "In24 Ga24 Zn24 O96", "side_Å": 12.86, "film's_density_g/cm³": 5.88}, "charge": "−1", "hydrogen_is": "a hydroxyl", "atoms_within_4_Å_of_the_defect_or_described_below,_by_their_numbers_in_this_cell,_xyz_in_Å": "H 168: 0.00 0.00 0.00; O 139: -0.03 0.97 0.11; O 111: -0.15 -1.33 -1.49; In 6: -0.54 0.57 -2.26; Zn 68: -1.42 0.97 1.67; Ga 46: 1.80 1.52 0.41; O 166: 2.53 -0.10 -0.01; In 17: 1.39 -2.26 -0.09; O 96: -1.40 -0.90 2.19; O 72: 1.38 -2.12 2.12; Ga 31: 0.09 -1.20 3.20; O 113: -2.59 0.89 -2.07; O 85: -2.99 1.80 0.98; O 130: 2.05 2.46 1.93; O 138: 0.31 2.49 -2.77; O 121: 2.60 2.51 -0.93; O 100: 0.63 3.91 0.16; Zn 66: 2.77 -2.39 -2.25", "about_this_form": ["Its H is bonded as at charge +1, and metals nearby trap the two further electrons. Except in Ga-rich films with no In, such forms nearly always lie over their site's form at +1 in HSE06, even with the Fermi level at the conduction edge.", "The film doesn't go back once this defect is undone, so its changes include a lasting rearrangement."], "nuclei": [{"nucleus": "²H of atom 168", "is": "a hydroxyl's H", "neighbours_(and_how_many_O_each_metal_has)": "nearest O at 0.979 and 2.00 Å; its O has Ga at 1.94 Å (4 O), Zn at 2.08 Å (4 O), In at 2.46 Å (5 O)", "C_Q_MHz": {"r²SCAN": 0.255, "LAK": 0.255, "HSE06": 0.257}, "η": {"r²SCAN": 0.01, "LAK": 0.01, "HSE06": 0.01}}, {"nucleus": "¹⁷O of atom 139", "is": "a hydroxyl's O", "neighbours_(and_how_many_O_each_metal_has)": "Ga at 1.94 Å (4 O), Zn at 2.08 Å (4 O), In at 2.46 Å (5 O); H at 0.979 Å", "from_the_defect_Å": 0.98, "in_the_perfect_film": "Ga at 1.80 Å (4 O), Zn at 1.96 Å (4 O), In at 2.16 Å (5 O)", "moved_from_there_Å": 0.96, "in_the_perfect_film_in_r²SCAN": {"C_Q_MHz": 4.69, "η": 0.69}, "C_Q_MHz": {"r²SCAN": -5.22, "LAK": -5.5, "HSE06": -5.26}, "η": {"r²SCAN": 0.2, "LAK": 0.18, "HSE06": 0.22}}, {"nucleus": "¹¹⁵In of atom 17", "is": "a metal with a share of the trapped electrons", "neighbours": "O at 2.22, 2.28, 2.29 and 2.44 Å; nearest metal Zn at 2.57 Å", "from_the_defect_Å": 2.66, "in_the_perfect_film": "O at 2.11, 2.12, 2.15, 2.16 and 2.35 Å; nearest metal Ga at 3.28 Å", "moved_from_there_Å": 0.91, "s_electrons_gained_in_r²SCAN": 0.22, "in_the_perfect_film_in_r²SCAN": {"C_Q_MHz": -201, "η": 0.2}, "C_Q_MHz": {"r²SCAN": -280, "LAK": -289, "HSE06": -292}, "η": {"r²SCAN": 0.18, "LAK": 0.19, "HSE06": 0.2}}, {"nucleus": "⁶⁷Zn of atom 66", "is": "a metal with a share of the trapped electrons", "neighbours": "O at 2.01, 2.01 and 2.01 Å; nearest metal In at 2.57 Å", "from_the_defect_Å": 4.3, "in_the_perfect_film": "O at 1.97, 1.97, 1.99 and 1.99 Å; nearest metal Ga at 2.92 Å", "moved_from_there_Å": 0.23, "s_electrons_gained_in_r²SCAN": 0.06, "in_the_perfect_film_in_r²SCAN": {"C_Q_MHz": -17.4, "η": 0.54}, "C_Q_MHz": {"r²SCAN": 7.7, "LAK": 8.5, "HSE06": 8.5}, "η": {"r²SCAN": 0.25, "LAK": 0.16, "HSE06": 0.16}}], "other_atoms_within_4_Å": {"columns": "the atom (and its neighbours), its distance from the defect in Å, C_Q in MHz in the perfect film in r²SCAN, the same here in r²SCAN, LAK and HSE06, and η here in r²SCAN", "rows": ["O 111 (In2Zn) 2.00 5.76 5.37 4.98 5.70 0.63", "In 6 (5 O, was 4 O) 2.39 -191 -154 -153 -168 0.43", "Zn 68 (4 O) 2.39 -14.1 22.8 23.1 23.4 0.16", "Ga 46 (4 O) 2.40 -26.0 -24.1 -24.2 -25.0 0.76", "O 166 (InGa2, was InGaZn2) 2.53 -1.14 5.25 4.89 5.44 0.52", "O 96 (GaZn2) 2.75 -4.33 4.73 4.38 4.93 0.78", "O 72 (In3Ga) 3.30 2.82 3.50 3.32 3.60 0.83", "Ga 31 (4 O) 3.41 19.0 13.1 13.2 13.8 0.66", "O 113 (InZn3) 3.44 2.67 2.32 2.14 2.46 0.65", "O 85 (GaZn2) 3.63 3.32 3.05 2.80 3.19 0.49", "O 130 (Ga2Zn) 3.73 4.75 -3.55 -3.37 -3.69 0.78", "O 138 (In3Ga) 3.73 -3.01 2.81 2.69 2.89 0.62", "O 121 (Ga3) 3.74 4.79 4.70 4.33 4.93 0.50", "O 100 (Ga3) 3.97 5.34 4.58 4.30 4.73 0.18"]}, "run_times": ["r²SCAN ground state, with core levels and field gradients, in VASP, 2 runs (168 to 169 atoms): 471 to 915 s each on 16 vCPUs (Intel Xeon).", "LAK ground state, with core levels and field gradients, in VASP (169 atoms): 713 s on 16 vCPUs (Intel Xeon).", "HSE06 ground state, with core levels and field gradients, in VASP (169 atoms): 2,516 s on 16 vCPUs (AMD EPYC)."]}